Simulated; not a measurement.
{"formula": "NiW3(PO4)6", "space_group": "P1", "property": "orbital make-up of the electronic states", "method": {"name": "r²SCAN+U (U = 2.4 eV on Ni and 3 eV on W), with Löwdin's projections of the states", "program": "our DFT code", "known_error": "In our tests on eleven compounds of Cr to Ni, VASP's U, which acts on other orbitals than our DFT code's, gave the d states 1 to 9 points more of the valence edge, in one made the lowest empty state another band's, and moved the d states' centre up by up to 0.4 eV and the anion's p down by up to 0.6 in the five where those were compared, while another choice of orbitals often changes a share by 10 to 60% of itself."}, "notes": ["Our DFT code projects the states on free atoms' orbitals, made orthogonal by Löwdin's method, and our own script averages over energy, so counts and shares are approximate.", "A shell's centre is the mean energy of the middle 80% of its filled states, over all its element's atoms, and its marks are the means around their 10% and 90% points. Its count includes its share of the bonds, so a formally empty shell has one too.", "What a shell has below the lowest energy that is counted, as in the 2s bands of N, O and F, is left out, so its count can be short.", "Energies are from the valence-band top, and states are counted down to −12 eV. A shell may have gaps between its marks, so its centre is a mean and needn't be a level. Weight in a distant band can pull a mark far out, and the centre too.", "The U lowers the filled states of the shell that it acts on and raises the empty ones, so these figures depend on its size.", "The shares of the highest filled and the lowest empty state are means over any states that are degenerate with them. Those within 0.3 eV can differ, since a flatter band nearby can outweigh that state.", "The rest of the states lies in shells that aren't named, such as most elements' outer s, or in no orbital, as between the atoms. Most metals' empty p shells aren't projected on, so their neighbours' counts and shares take in part of that weight.", "These states are calculated without spin–orbit coupling, which would split W 5d.", "The remaining notes are on the crystal's structure and ground state.", "The gap in r²SCAN+U may be too narrow, but a U on Mo or W can also open a gap in a crystal that is really a metal.", "The magnetic orders were compared without spin–orbit coupling, which is strong on W, and can change which is lowest.", "r²SCAN+U can choose the wrong magnetic order, or give one to a crystal that really has none.", "With a U, an order of the d orbitals can distort a crystal far more than it really does."], "caution": "The crystal's structure or ground state is in some doubt; see the notes after the results.", "structure": {"cell": {"a": 8.525, "b": 8.54, "c": 8.804, "alpha": 90.23, "beta": 118.53, "gamma": 119.93}, "sites": [["Ni", "1a", 0, 0, 0], ["W", "1a", 0.0025, 0.5053, 0.4963], ["W", "1a", 0.4221, 0.7126, 0.1411], ["W", "1a", 0.4276, 0.2123, 0.6481], ["P", "1a", 0.2086, 0.3844, 0.3141], ["P", "1a", 0.2123, 0.3237, 0.8211], ["P", "1a", 0.4906, 0.1113, 0.311], ["P", "1a", 0.4957, 0.8892, 0.8198], ["P", "1a", 0.9284, 0.8236, 0.3158], ["P", "1a", 0.9356, 0.6071, 0.8288], ["O", "1a", 0.0416, 0.2105, 0.1546], ["O", "1a", 0.0464, 0.1642, 0.8378], ["O", "1a", 0.0938, 0.4595, 0.3538], ["O", "1a", 0.1016, 0.5891, 0.9924], ["O", "1a", 0.1198, 0.3749, 0.6494], ["O", "1a", 0.1376, 0.989, 0.5017], ["O", "1a", 0.2818, 0.7511, 0.6348], ["O", "1a", 0.326, 0.1236, 0.1552], ["O", "1a", 0.3353, 0.3474, 0.4927], ["O", "1a", 0.3651, 0.281, 0.8062], ["O", "1a", 0.3735, 0.5112, 0.9881], ["O", "1a", 0.3869, 0.5544, 0.3025], ["O", "1a", 0.4496, 0.8606, 0.9699], ["O", "1a", 0.4559, 0.9115, 0.2783], ["O", "1a", 0.492, 0.1414, 0.488], ["O", "1a", 0.5277, 0.0861, 0.8005], ["O", "1a", 0.6751, 0.8813, 0.8463], ["O", "1a", 0.7102, 0.4386, 0.7875], ["O", "1a", 0.7192, 0.2543, 0.3582], ["O", "1a", 0.7412, 0.8335, 0.2858], ["O", "1a", 0.8787, 0.6311, 0.3488], ["O", "1a", 0.9277, 0.5435, 0.6581], ["O", "1a", 0.9626, 0.7913, 0.8459], ["O", "1a", 0.969, 0.8418, 0.1692]], "relaxed_in": "r²SCAN+U (U = 2.4 eV on Ni and 3 eV on W)", "starting_structure": "a calculated one from the Materials Project"}, "values": {"filled_shells": {"Ni 3d": {"electrons_per_atom": 8.1, "centre_eV": -2.43, "lower_mark_eV": -5.5, "upper_mark_eV": -1.1}, "W 5d": {"electrons_per_atom": 3.2, "centre_eV": -6.24, "lower_mark_eV": -10.4, "upper_mark_eV": -1.3}, "P 3p": {"electrons_per_atom": 1.0, "centre_eV": -6.83, "lower_mark_eV": -9.5, "upper_mark_eV": -3.1}, "O 2p": {"electrons_per_atom": 5.0, "centre_eV": -4.75, "lower_mark_eV": -8.8, "upper_mark_eV": -2.1}}, "shares_within_0.3_eV_of_the_valence_band_top_percent": {"W 5d": 51, "O 2p": 42, "P 3p": 2, "Ni 3d": 1, "the rest": 4}, "shares_within_0.3_eV_of_the_conduction_band_bottom_percent": {"W 5d": 64, "O 2p": 29, "P 3p": 3, "the rest": 5}, "shares_of_the_highest_filled_state_percent": {"W 5d": 50, "O 2p": 44, "P 3p": 2, "the rest": 4}, "shares_of_the_lowest_empty_state_percent": {"W 5d": 65, "O 2p": 25, "P 3p": 4, "the rest": 6}}, "ground_state": {"method": "r²SCAN+U", "program": "our DFT code", "energy_above_hull_meV_per_atom": 20, "magnetic_order": "ferrimagnetic", "kind_of_order_is_decided_in_this_method": false}, "notes_on_the_results": {"notes": ["The remaining notes are on the crystal's structure and ground state.", "The crystal's relaxation began in space group R3 with 34 atoms in the primitive cell, and didn't keep that symmetry.", "The electrons with a U may settle in several states, and this is the lowest that a search found in this cell."]}, "run_times": {"this_property": ["Our DFT code, r²SCAN+U single point with density of states (68 atoms, 48 k-points, 256-point k-mesh for the density of states, spin-polarised): 38 min on 16 vCPUs (AMD EPYC)."]}}